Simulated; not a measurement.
{"formula": "Ta3Nb2Fe2", "space_group": "I4/mmm", "property": "altermagnetism and spin splitting", "method": {"name": "r²SCAN", "program": "dft", "known_error": "Its classing of a given order agreed with a second analysis for all 137 antiferromagnets in our tests, so it is as sure as the calculated order and structure."}, "notes": ["In the calculated order, spins are opposed in all of the Fe–Fe pairs at 2.93 Å and in none at 3.17 Å. The real crystal's pattern can be another.", "The values leave out spin–orbit coupling.", "The remaining notes are on the crystal's structure and ground state.", "r²SCAN puts the magnetic metals Cr, Fe and Co too low in energy beside many of their compounds, so one that has been made can seem unstable, most of all where that element is among its competing phases.", "r²SCAN can give a metal moments that are too large, or that the real one lacks, and can choose the wrong order."], "structure": {"cell": {"a": 3.172, "c": 22.163}, "sites": [["Ta", "2a", 0, 0, 0], ["Ta", "4e", 0, 0, 0.1343], ["Nb", "4e", 0, 0, 0.2869], ["Fe", "4e", 0, 0, 0.434]], "relaxed_in": "r²SCAN", "starting_structure": "a calculated one from the Alexandria database"}, "values": {"is_altermagnet": false, "largest_spin_moment_within_a_sphere_μB": 1.73}, "ground_state": {"method": "r²SCAN", "program": "dft", "energy_above_hull_meV_per_atom": 50, "magnetic_order": "antiferromagnetic"}, "notes_on_the_results": {"notes": ["It isn't an altermagnet, since an inversion takes one spin's atoms to the other's, which makes the two spins' bands the same at every k-point. None of the orders that were searched is one."]}}